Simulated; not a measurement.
{"formula": "BaPdCuSn2", "space_group": "P4/nmm", "property": "relaxed structure and formation energy", "method": {"name": "r²SCAN", "program": "dft", "known_error": "On alloys and other crystals with few anions or none in our tests, it missed measured formation enthalpies by 0.05 eV per atom and volumes by 1.5% on average. Its competing phases and elements may have used any of our builds. Put on one zero, their energies agreed within 0.13 meV per atom in nine of ten, but about one magnetic run in fifty ended in another state."}, "notes": ["A learned potential took the relaxation's first steps, and DFT finished it. No distortion of lower symmetry was looked for, except any that an order of spins or orbitals brings, so the crystal may be unstable against one.", "The values with spin–orbit coupling rest on a further run, with no atom moved. All the others leave it out.", "The hull is built from a list of measured and predicted phases of these elements, in the same method. Most of those were relaxed by a learned potential and then loosely by DFT, which in a few left the potential's cell as it was.", "In our tests the cohesive energies of 22 transition metals missed by 0.4 eV per atom on average, and a compound carries its elements' errors in proportion.", "The states at the Fermi level are averaged over about 0.1 eV.", "A label such as Sn1 counts that element's sites, in the structure's order.", "The formation energy is relative to bcc Ba, fcc Pd (ferromagnetic in r²SCAN, unlike the real metal; the moments lower that metal by about 10 meV per Pd atom), fcc Cu and grey Sn.", "Our list of phases has no other structure of this formula, so none was compared.", "r²SCAN puts grey tin, the reference for Sn, about 0.1 eV per atom too far below white tin, the metal (against the real difference in Mehl et al., arXiv:2010.07168). So a metal's formation energy can be about 0.1 eV too high for each Sn atom, as our fit to measured intermetallics also finds, with a wide scatter. That changes its energy above the hull only where elemental Sn is a competing phase."], "structure": {"origin_choice": 2, "cell": {"a": 4.691, "c": 10.924}, "sites": [["Ba", "2c", 0.25, 0.25, 0.2423], ["Pd", "2c", 0.25, 0.25, 0.6287], ["Cu", "2a", 0.75, 0.25, 0], ["Sn", "2b", 0.75, 0.25, 0.5], ["Sn", "2c", 0.25, 0.25, 0.8824]], "relaxed_in": "r²SCAN", "before_relaxation": {"source": "a calculated one from the Open Quantum Materials Database", "space_group": "P4/nmm", "origin_choice": 2, "cell": {"a": 4.737, "c": 11}, "sites": [["Ba", "2c", 0.25, 0.25, 0.2416], ["Pd", "2c", 0.25, 0.25, 0.6289], ["Cu", "2a", 0.75, 0.25, 0], ["Sn", "2b", 0.75, 0.25, 0.5], ["Sn", "2c", 0.25, 0.25, 0.8815]]}}, "values": {"formation_energy_eV_per_atom": -0.55, "energy_above_hull_meV_per_atom": 48, "cohesive_energy_eV_per_atom": 3.86, "band_gap_eV": 0.0, "states_at_fermi_level_per_eV_per_atom": 0.49, "unenhanced_sommerfeld_coefficient_mJ_per_K2_per_mol_of_atoms": 1.16, "density_g_per_cm3": 7.53, "volume_Å3_per_atom": 24.04, "magnetic_order": "none", "formation_energy_with_spin_orbit_eV_per_atom": -0.548, "band_gap_with_spin_orbit_eV": 0.0, "states_at_fermi_level_with_spin_orbit_per_eV_per_atom": 0.5, "dimensions_of_bonding": 3, "is_polar": false, "nearest_neighbours_Å": {"Cu–Sn": 2.67, "Pd–Sn": 2.73, "Ba–Cu": 3.54}, "neighbours": {"Ba": "4 Cu at 3.54 Å, 8 Sn (4 at 3.59 and 4 at 3.66 Å) and 4 Pd at 3.60 Å [1 more Sn at 3.93 Å]", "Pd": "5 Sn (4 at 2.73 and 1 at 2.77 Å) and 4 Ba at 3.60 Å", "Cu": "4 Sn at 2.67 Å, 4 Cu at 3.32 Å and 4 Ba at 3.54 Å", "Sn1": "4 Pd at 2.73 Å, 4 Sn at 3.32 Å and 4 Ba at 3.66 Å [distorted cuboctahedron]", "Sn2": "4 Cu at 2.67 Å, 1 Pd at 2.77 Å and 4 Ba at 3.59 Å [1 more Ba at 3.93 Å]"}, "lowest_mixture_of_other_formulas": [{"formula": "BaPdSn2", "space_group": "Cmcm", "share_of_atoms": 0.8, "formation_energy_eV_per_atom": -0.748, "structure_is_by_analogy": true}, {"formula": "Cu", "share_of_atoms": 0.2}], "energy_above_that_mixture_meV_per_atom": 48}, "notes_on_the_results": {"notes": ["No lower state came from starting with parallel spins."]}, "run_times": {"relaxation_and_ground_state": ["The learned potential PET-MAD, first guess at the structure, which DFT may not use (10 atoms): 13 s on 4 vCPUs (AMD EPYC).", "r²SCAN single point, 5 runs (10 atoms): from 9 s (75 k-points, spin-polarised) to 16 s (384 k-points) on 4 vCPUs (AMD EPYC), summing to 59 s.", "r²SCAN relaxation (10 atoms, 192 k-points, 5 steps): 10 s on 16 vCPUs (AMD EPYC).", "r²SCAN single point with band energies (10 atoms, 196 k-points, bands at 93 k-points): 11 s on 16 vCPUs (AMD EPYC).", "r²SCAN single point with density of states (10 atoms, 72 k-points, 576-point k-mesh for the density of states): 20 s on 4 vCPUs (AMD EPYC).", "r²SCAN+SOC single point with density of states (10 atoms, 72 k-points, 576-point k-mesh for the density of states): 24 s on 16 vCPUs (AMD EPYC).", "Together these used 18 vCPU-minutes."]}}